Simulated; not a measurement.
{"formula": "MnCo2", "space_group": "I4/mmm", "property": "magnetic ground state among collinear orders", "method": {"name": "r²SCAN", "program": "dft", "known_error": "On metals of V to Ni other than oxides and halides in our tests, it told rightly whether a magnet has a net moment or is an antiferromagnet in 82 of 96, made strong magnets' net moments 14% too large on average, and gave moments to 13 of 22 that have no magnetic order. Its competing phases and elements may have used any of our builds. Put on one zero, their energies agreed within 0.13 meV per atom in nine of ten, but about one magnetic run in fifty ended in another state."}, "notes": ["The moments are spins alone, and a site's is that within a sphere whose radius is about 0.4 of its atom's shortest bond.", "Moments that are too large can reverse the polarisation's sign, as they do in iron.", "r²SCAN puts the magnetic metals Cr, Fe and Co too low in energy beside many of their compounds, so one that has been made can seem unstable, most of all where that element is among its competing phases.", "In our tests r²SCAN made most magnetic metals' net moments too large, a few by over half. A weak moment can be several times too large, and even a large one may not be real.", "r²SCAN's large moments on Mn made several metals' volumes over 5% too large in our tests."], "caution": "Some of these results are doubtful; see the notes after them.", "structure": {"cell": {"a": 2.853, "c": 8.674}, "sites": [["Mn", "2a", 0, 0, 0], ["Co", "4e", 0, 0, 0.3243]], "relaxed_in": "r²SCAN", "starting_structure": "a calculated one from the Alexandria database"}, "values": {"magnetic_order": "ferromagnetic", "kind_of_order_is_decided_in_this_method": true, "net_moment_μB_per_formula_unit": 7.11, "magnetisation_T": 2.35, "site_moments_μB": {"Mn": 3.42, "Co": 1.98}, "spin_polarisation_at_fermi_level_percent": -23, "list_of_orders": [{"order": "parallel spins", "energy_meV_per_magnetic_atom": 0}, {"order": "spins opposed in 1/4 of the Co–Co pairs at 2.39 Å, none of the Co–Mn pairs at 2.81 Å and half of the Mn–Mn pairs at 2.85 Å", "energy_meV_per_magnetic_atom": 174}, {"order": "spins opposed in all of the Co–Co pairs at 2.39 Å, all of the Co–Mn pairs at 2.81 Å and none of the Mn–Mn pairs at 2.85 Å (1.5 μB on Co)", "energy_meV_per_magnetic_atom": 275}, {"order": "Co opposed to Mn (spins opposed in none of the Co–Co pairs at 2.39 Å, all of the Co–Mn pairs at 2.81 Å and none of the Mn–Mn pairs at 2.85 Å)", "energy_meV_per_magnetic_atom": 352}]}, "ground_state": {"method": "r²SCAN", "program": "dft", "energy_above_hull_meV_per_atom": 13}, "notes_on_the_results": {"notes": ["By their coarse meshes of k-points, the list's energies can be several meV off.", "The polarisation is averaged over about 0.1 eV, and is negative since it favours the minority spin.", "The crystal's relaxation moved far from the starting structure.", "The crystal's relaxation began in space group Immm with 3 atoms in the primitive cell, and ended within 0.03 Å of the higher symmetry of space group I4/mmm.", "The crystal lies 13 meV per atom above another structure of this formula, one from our own calculations in space group Cmmm.", "This is the lowest state found from 15 collinear starts. The list's distances and energies, per Mn or Co atom, are from rougher runs with fewer k-points, on the structure relaxed from parallel spins. With the two compared states relaxed and with the full k-points, the best other state of short period (spins opposed in half of the Co–Co pairs at 2.39 Å, none of Co–Mn at 2.81 Å and half of Mn–Mn at 2.85 Å) lies 263 meV per Mn or Co atom higher. An order that turns over less often, as with two layers up and two down, or unevenly, as with one spin in four, lies closer to parallel spins, at +160 meV per Mn or Co atom with the full k-points, but isn't counted as the best other state. The list leaves out further states, from +279 up."]}}